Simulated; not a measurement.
{"formula": "Pt4AuIn", "space_group": "P2_1/m", "property": "relaxed structure and formation energy", "method": {"name": "r²SCAN", "program": "our DFT code", "known_error": "On alloys and other crystals with few anions or none in our tests, it missed measured formation enthalpies by 0.05 eV per atom and volumes by 1.5% on average. Its competing phases and elements may have used any of our builds. Put on one zero, their energies agreed within 0.13 meV per atom in nine of ten, but about one magnetic run in fifty ended in another state."}, "notes": ["A learned potential took the relaxation's first steps, and DFT finished it. No distortion of lower symmetry was looked for, except any that an order of spins or orbitals brings, so the crystal may be unstable against one.", "The values with spin–orbit coupling rest on a further run, with no atom moved. All the others leave it out. In our tests on six compounds, our DFT code and VASP differed by 0.01 eV per atom on average in the coupling's effect on the formation energy.", "The hull is built from a list of measured and predicted phases of these elements, in the same method. Most of those were relaxed by a learned potential and then loosely by DFT, which in a few left the potential's cell as it was.", "In our tests the cohesive energies of 22 transition metals missed by 0.4 eV per atom on average, and a compound carries its elements' errors in proportion.", "The states at the Fermi level are averaged over about 0.1 eV.", "A label such as Pt1 counts that element's sites, in the structure's order.", "The formation energy is relative to fcc Pt, fcc Au and tetragonal In.", "Our list of phases has no other structure of this formula, so none was compared."], "values": {"formation_energy_eV_per_atom": -0.238, "energy_above_hull_meV_per_atom": 51, "cohesive_energy_eV_per_atom": 5.0, "band_gap_eV": 0.0, "states_at_fermi_level_per_eV_per_atom": 0.61, "unenhanced_sommerfeld_coefficient_mJ_per_K2_per_mol_of_atoms": 1.44, "density_g_per_cm3": 18.58, "volume_Å3_per_atom": 16.26, "magnetic_order": "none", "formation_energy_with_spin_orbit_eV_per_atom": -0.22, "band_gap_with_spin_orbit_eV": 0.0, "states_at_fermi_level_with_spin_orbit_per_eV_per_atom": 0.6, "dimensions_of_bonding": 3, "is_polar": false, "nearest_neighbours_Å": {"Pt–Pt": 2.8, "Pt–Au": 2.81, "Pt–In": 2.81}, "neighbours": {"Pt1": "8 Pt at 2.81 to 2.86 Å, 2 In at 2.86 Å and 2 Au at 2.87 Å [cuboctahedron]", "Pt2": "10 Pt at 2.80 to 2.86 Å, 1 In at 2.87 Å and 1 Au at 2.90 Å [cuboctahedron]", "Pt3": "6 Pt at 2.80 to 3.01 Å, 3 In (1 at 2.81 and 2 at 2.84 Å) and 3 Au (1 at 2.81 and 2 at 2.83 Å) [cuboctahedron]", "Au": "9 Pt at 2.81 to 2.90 Å and 3 In (2 at 2.86 and 1 at 2.94 Å) [cuboctahedron]", "In": "9 Pt at 2.81 to 2.87 Å and 3 Au (2 at 2.86 and 1 at 2.94 Å) [cuboctahedron]"}, "lowest_mixture_of_other_formulas": [{"formula": "Pt3In", "space_group": "Pm-3m", "share_of_atoms": 0.667, "formation_energy_eV_per_atom": -0.433, "structure_is_from": "the Materials Project"}, {"formula": "Au", "share_of_atoms": 0.167}, {"formula": "Pt", "share_of_atoms": 0.167}], "energy_above_that_mixture_meV_per_atom": 51}, "structure": {"cell": {"a": 4.867, "b": 5.711, "c": 7.027, "beta": 92.22}, "sites": [["Pt", "2a", 0, 0, 0], ["Pt", "2e", 0.4972, 0.25, 0.9995], ["Pt", "4f", 0.3256, 0.0006, 0.6725], ["Au", "2e", 0.8233, 0.25, 0.6635], ["In", "2e", 0.179, 0.25, 0.3342]], "relaxed_in": "r²SCAN", "before_relaxation": {"source": "a calculated one from the Alexandria database", "space_group": "P2_1/m", "cell": {"a": 4.916, "b": 5.775, "c": 7.058, "beta": 92.2}, "sites": [["Pt", "2a", 0, 0, 0], ["Pt", "2e", 0.4984, 0.25, 0.9992], ["Pt", "4f", 0.3256, 0.0005, 0.6734], ["Au", "2e", 0.8232, 0.25, 0.6632], ["In", "2e", 0.1797, 0.25, 0.3335]]}}, "notes_on_the_results": {"notes": ["No lower state came from starting with parallel or opposed spins."]}, "run_times": {"relaxation_and_ground_state": ["The learned potential PET-MAD, first guess at the structure, which DFT may not use (12 atoms): 10 s on 4 vCPUs (AMD EPYC).", "Our DFT code, r²SCAN single point, 4 runs (12 atoms): from 23 s (168 k-points, light settings) to 28 s (180 k-points, light settings) on 4 vCPUs (Intel Xeon), summing to 1.8 min.", "Our DFT code, r²SCAN single point, 9 runs: from 11 s (12 atoms, 168 k-points, spin-polarised, light settings) to 64 s (24 atoms, 84 k-points, spin-polarised, light settings) on 16 vCPUs, summing to 3.9 min.", "Our DFT code, r²SCAN relaxation, 2 runs (12 atoms): 25 s (200 k-points, 5 steps) and 34 s (480 k-points, 4 steps) on 16 vCPUs (Intel Xeon).", "Our DFT code, r²SCAN single point with band energies (12 atoms, 240 k-points, bands at 338 k-points): 17 s on 16 vCPUs (AMD EPYC).", "Our DFT code, r²SCAN single point with density of states (12 atoms, 96 k-points, 768-point k-mesh for the density of states): 22 s on 16 vCPUs (Intel Xeon).", "Our DFT code, r²SCAN+SOC single point with density of states (12 atoms, 96 k-points, 768-point k-mesh for the density of states): 65 s on 16 vCPUs (Intel Xeon).", "Together these used 1.9 vCPU-hours."]}}